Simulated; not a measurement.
{"material": "amorphous SiO₂ on GaN", "family": "amorphous insulators on GaN and silicon carbide", "design": {"channel": "GaN", "host": "Si", "guest": null, "share": 0.1, "nitrogen": 0}, "what": "band alignment of amorphous SiO₂ on GaN(0001)", "method": "The line-up is the mean of 10 stacks in r²SCAN, and the insulator's edges are the median of 6 vibrating cells in dielectric-dependent PBE0. All were quenched with the learned potential PET-MAD. The channel's edges are HSE06's, with spin–orbit coupling. The code is our DFT code, but for the channel's lattice and spin–orbit shift and the permittivity, which are VASP's. The interfaces are abrupt, with no interlayer. A stack has a gap if r²SCAN gives it over 0.3 eV at its one k-point. The others are averaged in, and the barriers are unsound if they are the majority. The optical permittivity is from r²SCAN in VASP.", "check_against_measurements": {"summary": "Barriers for holes were compared with 18 photoemission values from three groups, mostly of simple oxides on GaN. A change of insulator within one group's values was 0.63 eV off, against 1.03 eV for predicting no change, but among the metal oxides alone it was hardly better than predicting no change. Barriers for electrons failed the same check (1.6 eV off, no better than no change), and oxynitrides, the interface's own dipole and the other properties are unchecked.", "properties": {"barrier for holes": {"bar": "missed, with an error in a change of 0.63 eV, where 0.5 was allowed and predicting no change gives 1.03", "least_change_taken_as_resolved": "0.65 eV"}}, "failed": {"barrier for electrons": "an error in a change of 1.63 eV, against a bar of 0.50 and 1.60 for predicting no change"}}, "caveats": ["The hybrid's gaps of these glasses can miss those of real films by about 2 eV either way. Silica's is 9.9 eV against a measured 8.9 (Afanas'ev and Stesmans, 2000), and MgO's barriers on GaN are 2.3 eV for holes and 0.1 for electrons, against a measured 1.2 and 2.8 (Supardan and colleagues, 2019)."], "caution": "Some of these results are doubtful; see the notes after them.", "against_photoemission": "In this design's mean, the barrier for holes is 0.33 eV above the median of 2 series of measurements (whose values span 1.2 eV).", "percent_of_stacks_with_a_gap": 100.0, "channel_gap_ev": 3.154, "values": {"electron_barrier_ev": 3.741, "hole_barrier_ev": 2.934, "insulator_gap_ev": 9.83, "density_g_cm3": 2.308, "optical_permittivity": 2.179}, "standard_errors_of_sampling": {"electron_barrier_ev": 0.151, "hole_barrier_ev": 0.129, "insulator_gap_ev": 0.192, "density_g_cm3": 0.033, "optical_permittivity": 0.02}, "definitions": "The barrier for holes is the channel's valence edge less the insulator's, and that for electrons is the insulator's conduction edge less the channel's. By our own rule, the glass's valence edge passes over one filled level for every 20 anions, which in oxides usually puts it 0.2 to 0.7 eV under the highest, and with nitrogen can put it further. Its conduction edge passes over up to as many empty levels that are spread over fewer than ten atoms.", "notes_on_the_results": {"known_limit": "Against 12 measured cases on GaN and SiC, ten of this method's conduction edges were within about 0.8 eV, as often high as low. MgO's was about 3 eV too low, and that of an oxide of Al and Ti 1.5 eV too high. So a change in the barrier for electrons between insulators was no better than predicting none. "}, "run_times": ["r²SCAN and HSE06 on the channel's crystal in our DFT code (4 atoms): 11 s on 16 vCPUs (Intel Xeon).", "melt, quench and vibrations of the glass with PET-MAD, 6 runs (117 atoms): 2,438 to 2,602 s each on 4 vCPUs (AMD EPYC).", "r²SCAN relaxation of the glass in our DFT code, 6 runs (117 atoms): 114 to 294 s each on 16 vCPUs (AMD EPYC, Intel Xeon).", "levels of the glass in our DFT code, once with HSE06 and twice with dielectric-dependent PBE0, 6 runs (117 atoms): 205 to 374 s each on 16 vCPUs (AMD EPYC, Intel Xeon).", "melt and quench of the insulator on the channel with PET-MAD, 10 runs (297 atoms): 925 to 2,233 s each on 16 vCPUs (AMD EPYC, Intel Xeon).", "r²SCAN relaxation of the stack in our DFT code, 10 runs (387 atoms): 253 to 471 s each on 16 vCPUs (AMD EPYC)."]}